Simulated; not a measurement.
{"formula": "BaSi2P2", "space_group": "P4_2mc", "property": "point defect", "of": {"defect": "N on P's site"}, "method": {"name": "HSE06 supercell at one k-point, with the atoms held where r²SCAN left them after a search in PBEsol, and corrected for its size", "program": "VASP 6.6.1, with our DFT code for the band gap and the permittivities, and pydefect 0.10.1 for the correction"}, "notes": ["Charges from +2 to −2 were calculated, in a supercell of 60 atoms whose images lie 10.6 Å apart. There, at one mean-value k-point, away from Γ, VASP relaxed 17 defect structures with PBEsol, and then, with r²SCAN, the best at each charge that the defect held. A relaxation stops, often at its first step in the second functional, once it is predicted to gain under 4 meV more in the first or 8 meV in the second, and that gain is counted. One that runs out of steps may have up to 50 meV left. The size correction (after Kumagai and Oba) uses a static permittivity of 14.7 to 16.7 by axis.", "VASP then ran HSE06 on one of the defect's structures and on the perfect cell, with the atoms held. Those are the states that were stable in r²SCAN or might become so, and the hybrid hasn't tested any other charge. The valence-band top is the perfect cell's highest level, moved by r²SCAN's step from its k-point to the true top, and the gap of 1.3 eV is HSE06's by our DFT code.", "An electron that might trap itself beside it wasn't sought. Only the nearest neighbours are listed, so longer bonds may be left out."], "values": {"host_band_gap_eV": 1.34, "stable_charges": [0], "transition_levels": []}, "structure": {"cell": {"a": 7.509, "c": 8.347}, "sites": [["Ba", "2a", 0, 0, 0], ["Ba", "2c", 0, 0.5, 0.0302], ["Si", "4e", 0.1671, 0.5, 0.6136], ["Si", "4e", 0.3347, 0.5, 0.3704], ["P", "8f", 0.2382, 0.257, 0.7578]], "relaxed_in": "r²SCAN", "starting_structure": "a guess, made by putting other elements into another crystal's structure, and relaxing or resizing it with learned potentials"}, "ground_state": {"method": "r²SCAN", "program": "our DFT code", "energy_above_hull_meV_per_atom": 0, "magnetic_order": "none"}, "notes_on_the_results": {"notes": ["The defect is neutral at every Fermi level, with no level found in the gap. No positive state was found to be stable in the gap. No negative state was found to be stable in the gap.", "Counting from the valence-band top, the study from r²SCAN's energies, in the same gap, has no level in the gap.", "At a charge of 0, it has 2 Si at 1.75 Å, where P had 2 Si at 2.25 Å, and lies 0.4 Å off the site.", "The remaining notes are on the crystal's structure and ground state.", "At its size, the gap in r²SCAN is typically 20 to 40% too narrow, by our tests, and can be under half the real one."], "on_the_method": {"known_error": "This sort of defect wasn't checked systematically, but donors' levels deeper than 0.1 eV were 0.3 eV from measured ones on average, and anion vacancies' 0.5 eV."}}, "run_times": {"this_property": ["Our DFT code, r²SCAN single point (20 atoms, 3×3×3 k-mesh): 17 s on 4 vCPUs (Intel Xeon).", "Our DFT code, HSE06 single point with band energies (20 atoms, 32 k-points, bands at 2 k-points): 4.5 min on 16 vCPUs (Intel Xeon).", "Our DFT code, r²SCAN single point with band energies (20 atoms, 54 k-points, bands at 4 k-points): 25 s on 4 vCPUs (Intel Xeon).", "Our DFT code, r²SCAN DFPT Γ-point phonons, permittivity and Born charges with their ground state (20 atoms, 48 k-points, further k-points of its own for the field's response): 1.7 min on 16 vCPUs (AMD EPYC).", "pydefect, finite-size charge corrections, 15 runs: 2 to 3 s each on 4 vCPUs, summing to 32 s.", "Its runs, timed or not, include those on the perfect crystal, and the semilocal search for the defect's structures."]}}